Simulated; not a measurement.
{"material": "amorphous Si₀.₉Sn₀.₁O₂ on monolayer MoSe₂", "family": "amorphous insulators on monolayer channels", "design": {"channel": "MoSe2", "host": "Si", "guest": "Sn", "share": 0.1, "nitrogen": 0}, "what": "one periodic stack of amorphous Si₀.₉Sn₀.₁O₂ and monolayer MoSe₂, with two interfaces", "formula": "Mo12Sn5H8O96Se24Si41", "method": "A stack is periodic, with one perfect trigonal prismatic sheet of 12 formula units between the two faces of a film of the insulator. The film was melted and quenched alone by the learned potential PET-MAD, with every mass set to 25 u, and four hydrogens on each face, which extra anions balance (two H₂O in an oxide). Restraints kept it within 21 Å, the anions apart, and each hydrogen on an anion near its face. That potential, with D3's dispersion, laid the sheet on the film and set the stack's height. Then r²SCAN+rVV10 relaxed its atoms for up to about eight steps at Γ, and r²SCAN at one other k-point lined up the sheet and the film's middle by the potentials at their atoms. The insulator's edges are medians over 6 cells of the glass alone, which PET-MAD quenched and r²SCAN relaxed. They are from PBE0 with 1/ε∞ of exact exchange, in one snapshot of PET-MAD's zero-point and 300 K vibrations. The sheet is cut from the 2H crystal, as r²SCAN+rVV10 relaxes that. Its edges are the free sheet's in HSE06, each moved as spin–orbit coupling moves r²SCAN's. The code is our DFT code, but for the crystal, the spin–orbit shifts and the glass's ε∞, which are VASP's.", "check_against_measurements": {"summary": "This method failed its check, against 20 barriers for holes by photoemission on MoS₂ and WS₂ of one or more layers. A change of insulator was 1.31 eV off (root mean square), where 0.5 was allowed and predicting no change gives 1.28. The values were 1.0 eV off, and the worst, one each of TiO₂ and ZnO, 2.5 eV. Three changes of channel on silica were 0.95 eV off, against 0.57. Six conduction edges by internal photoemission were from 0.4 eV too low to 1.4 eV too high. These figures are from before hydrogen was tethered to the anions in the melt. The channel's gap, which the barrier for electrons subtracts, is unchecked, as are the density, the permittivity and the bonds.", "properties": {}}, "caveats": ["The barriers rest on the dipoles of the film's faces, which the potential and the assumed amount of hydrogen set, and the standard errors leave that out. The potential feels no long-range field, and nothing keeps a film unpolarised. So a stack's barriers are for the film's middle, between faces whose own can differ by 2 eV. An insulator that is grown on a sheet may meet it quite differently, and its screening of the sheet's gap isn't included.", "A stack has a gap if r²SCAN gives it over 0.3 eV at its one k-point. The others are averaged in, and the mean is unsound if they are the majority.", "By our own rule, a cell is partly crystallised if its cations' strongest Bragg peak is over half a perfect crystal's. Glassy ones have 0.15 to 0.4 of it, and some lie between.", "The hybrid's gaps of these glasses can miss those of real films by about 2 eV either way. Silica's is 9.9 eV against a measured 8.9 (Afanas'ev and Stesmans, 2000).", "The quick quench leaves defects in some films, such as molecules of water, or silicon with under four anions."], "this_stack": {"electron_barrier_ev": 3.703, "hole_barrier_ev": 4.015, "r2scan_gap_at_one_k_point_ev": 1.338}, "mean_of_all_stacks": {"electron_barrier_ev": null, "hole_barrier_ev": null, "percent_with_a_gap": 43.75}, "partly_crystallised": false, "strongest_bragg_peak_of_the_cations": 0.275, "closest_pair_across_without_hydrogen": {"atoms": "Se–O", "angstrom": 1.78}, "hydrogens_on_no_anion": 0, "oxygens_with_two_or_more_hydrogens": 0, "silicons_with_under_four_anions": 0, "quench_ps": 13.8, "structure_from_learned_potential": {"lattice_angstrom": [[11.46, 0.0, 0.0], [-5.73, 9.924, 0.0], [0.0, 0.0, 28.322]], "sites_fractional": [["Mo", 0.149, 0.6495, 0.0557], ["Se", 0.8154, 0.3165, 0.9978], ["Se", 0.815, 0.3159, 0.1141], ["Mo", 0.3142, 0.9825, 0.0555], ["Se", 0.9814, 0.6493, 0.9974], ["Se", 0.9819, 0.6497, 0.1138], ["Mo", 0.148, 0.1494, 0.0569], ["Se", 0.8153, 0.816, 0.9978], ["Se", 0.8157, 0.8173, 0.1145], ["Mo", 0.3166, 0.4835, 0.0578], ["Se", 0.9837, 0.1505, 0.9974], ["Se", 0.9809, 0.1499, 0.1148], ["Mo", 0.4827, 0.8167, 0.056], ["Se", 0.1525, 0.4831, 0.9989], ["Se", 0.1474, 0.4835, 0.1151], ["Mo", 0.4816, 0.3165, 0.0569], ["Se", 0.1477, 0.9838, 0.9976], ["Se", 0.1489, 0.9825, 0.1148], ["Mo", 0.6493, 0.649, 0.0566], ["Se", 0.3151, 0.3172, 0.9995], ["Se", 0.3149, 0.3154, 0.1161], ["Mo", 0.8159, 0.9837, 0.0559], ["Se", 0.4819, 0.6483, 0.9981], ["Se", 0.4841, 0.6523, 0.1155], ["Mo", 0.648, 0.1494, 0.056], ["Se", 0.316, 0.8161, 0.9971], ["Se", 0.3148, 0.8159, 0.1137], ["Mo", 0.8149, 0.4829, 0.0562], ["Se", 0.4813, 0.1515, 0.9975], ["Se", 0.48, 0.1476, 0.1138], ["Mo", 0.9823, 0.8171, 0.0561], ["Se", 0.6458, 0.4811, 0.9988], ["Se", 0.6492, 0.4826, 0.1153], ["Mo", 0.9826, 0.3165, 0.0561], ["Se", 0.6488, 0.9833, 0.9974], ["Se", 0.6491, 0.9838, 0.1142], ["O", 0.4718, 0.1625, 0.4318], ["O", 0.2972, 0.6933, 0.7686], ["O", 0.2973, 0.581, 0.4506], ["Si", 0.4116, 0.2277, 0.2874], ["Si", 0.247, 0.8084, 0.3712], ["O", 0.3903, 0.8443, 0.539], ["O", 0.1306, 0.7808, 0.5521], ["O", 0.5476, 0.1062, 0.5162], ["Sn", 0.9039, 0.7725, 0.4532], ["Si", 0.5456, 0.2275, 0.4881], ["Si", 0.0298, 0.3774, 0.6577], ["O", 0.6558, 0.7812, 0.6956], ["O", 0.0407, 0.8977, 0.4989], ["O", 0.2396, 0.7046, 0.6138], ["Si", 0.3511, 0.8057, 0.7274], ["Si", 0.4985, 0.5987, 0.5684], ["O", 0.7379, 0.4675, 0.6189], ["O", 0.4482, 0.9573, 0.7469], ["O", 0.0436, 0.9341, 0.5912], ["O", 0.9434, 0.3954, 0.2482], ["O", 0.2608, 0.2042, 0.2757], ["Si", 0.8088, 0.2034, 0.7968], ["O", 0.8627, 0.2838, 0.747], ["O", 0.9137, 0.5615, 0.3119], ["Si", 0.6446, 0.5031, 0.256], ["O", 0.0845, 0.3997, 0.6038], ["O", 0.7533, 0.4932, 0.8969], ["Si", 0.2167, 0.6056, 0.4074], ["O", 0.3129, 0.275, 0.4149], ["Si", 0.8381, 0.5656, 0.6608], ["O", 0.2874, 0.2456, 0.8181], ["O", 0.4315, 0.5432, 0.6913], ["O", 0.1086, 0.526, 0.6817], ["O", 0.4875, 0.4164, 0.7598], ["Si", 0.1178, 0.1744, 0.2999], ["Si", 0.8277, 0.6255, 0.3353], ["O", 0.549, 0.3531, 0.839], ["O", 0.2931, 0.6948, 0.359], ["O", 0.2367, 0.1551, 0.9042], ["O", 0.1483, 0.8401, 0.34], ["O", 0.1859, 0.5151, 0.837], ["O", 0.9897, 0.1559, 0.2681], ["O", 0.4462, 0.2481, 0.3438], ["Si", 0.9146, 0.5185, 0.2571], ["Si", 0.7861, 0.313, 0.7047], ["Si", 0.2397, 0.7351, 0.5585], ["O", 0.0247, 0.9025, 0.4055], ["O", 0.4982, 0.3754, 0.9275], ["O", 0.8037, 0.3912, 0.3996], ["Si", 0.5152, 0.9521, 0.5076], ["O", 0.4943, 0.2452, 0.5953], ["O", 0.1055, 0.2706, 0.8691], ["O", 0.7277, 0.2764, 0.3119], ["O", 0.6497, 0.163, 0.7993], ["O", 0.7321, 0.7926, 0.81], ["O", 0.682, 0.5586, 0.3095], ["O", 0.8101, 0.4662, 0.7059], ["Si", 0.7058, 0.8352, 0.5144], ["O", 0.4462, 0.1115, 0.2712], ["Si", 0.5004, 0.0391, 0.4096], ["O", 0.0683, 0.2813, 0.6859], ["Sn", 0.1489, 0.1631, 0.4585], ["O", 0.2247, 0.4294, 0.7592], ["Si", 0.1196, 0.913, 0.5472], ["O", 0.0404, 0.02, 0.8437], ["O", 0.7658, 0.4808, 0.2348], ["O", 0.2749, 0.0383, 0.5497], ["Si", 0.5924, 0.7058, 0.8381], ["O", 0.8238, 0.5865, 0.4747], ["O", 0.3824, 0.9563, 0.3728], ["O", 0.8662, 0.3118, 0.6572], ["O", 0.6274, 0.198, 0.7092], ["O", 0.8009, 0.8613, 0.5595], ["Si", 0.247, 0.5195, 0.5038], ["O", 0.9055, 0.8804, 0.7344], ["Si", 0.7636, 0.2663, 0.3656], ["O", 0.7775, 0.8395, 0.4651], ["O", 0.1396, 0.357, 0.5023], ["Sn", 0.9045, 0.9732, 0.7924], ["Si", 0.7431, 0.4692, 0.4336], ["Si", 0.1408, 0.6696, 0.6596], ["O", 0.4587, 0.9544, 0.2087], ["O", 0.2182, 0.7871, 0.6988], ["O", 0.8155, 0.6142, 0.3922], ["Si", 0.9189, 0.9623, 0.5946], ["Si", 0.1642, 0.1693, 0.8563], ["Si", 0.5756, 0.3975, 0.6172], ["O", 0.4316, 0.773, 0.6875], ["O", 0.9028, 0.7853, 0.3235], ["O", 0.48, 0.935, 0.451], ["O", 0.1464, 0.2982, 0.3355], ["Si", 0.4285, 0.4061, 0.7074], ["O", 0.0271, 0.202, 0.4187], ["Si", 0.5393, 0.1186, 0.7567], ["O", 0.5106, 0.6893, 0.614], ["O", 0.5676, 0.8061, 0.8734], ["Si", 0.1505, 0.2809, 0.7329], ["O", 0.6722, 0.06, 0.2606], ["O", 0.0237, 0.4312, 0.9097], ["Si", 0.365, 0.1975, 0.5607], ["O", 0.6897, 0.3476, 0.477], ["O", 0.6467, 0.9387, 0.5151], ["Si", 0.8117, 0.8203, 0.6892], ["O", 0.6012, 0.5945, 0.8715], ["O", 0.8993, 0.2488, 0.3528], ["O", 0.1817, 0.6025, 0.5256], ["Si", 0.0409, 0.8935, 0.3493], ["O", 0.6507, 0.1233, 0.3895], ["O", 0.6364, 0.2179, 0.204], ["O", 0.8691, 0.9345, 0.648], ["O", 0.4487, 0.6158, 0.8083], ["O", 0.2783, 0.2769, 0.708], ["Si", 0.5953, 0.4534, 0.8845], ["Sn", 0.123, 0.2822, 0.5676], ["Si", 0.4373, 0.2946, 0.7981], ["O", 0.1011, 0.4574, 0.3919], ["O", 0.9607, 0.1118, 0.5765], ["Si", 0.0522, 0.3033, 0.3772], ["O", 0.436, 0.2619, 0.5094], ["Sn", 0.8511, 0.2152, 0.2772], ["Si", 0.5093, 0.696, 0.672], ["O", 0.6221, 0.6049, 0.2223], ["O", 0.508, 0.3605, 0.2566], ["O", 0.3478, 0.5206, 0.5447], ["O", 0.5816, 0.6848, 0.5232], ["O", 0.9945, 0.6464, 0.6441], ["Si", 0.4497, 0.2879, 0.3986], ["O", 0.0796, 0.0379, 0.3285], ["O", 0.8006, 0.68, 0.672], ["O", 0.0521, 0.1589, 0.7653], ["Si", 0.5555, 0.0901, 0.2395], ["O", 0.5394, 0.4897, 0.5838], ["O", 0.032, 0.6527, 0.2311], ["O", 0.2727, 0.2546, 0.5809], ["O", 0.4357, 0.168, 0.7719], ["O", 0.5225, 0.3852, 0.6702], ["O", 0.586, 0.4207, 0.4136], ["O", 0.9142, 0.314, 0.8339], ["Si", 0.2928, 0.5623, 0.7931], ["Si", 0.0601, 0.3811, 0.8601], ["O", 0.1713, 0.7203, 0.4202], ["O", 0.7974, 0.06, 0.8041], ["H", 0.6745, 0.3099, 0.2153], ["H", 0.0357, 0.648, 0.1972], ["H", 0.3645, 0.9155, 0.2158], ["H", 0.665, 0.6975, 0.2321], ["H", 0.3291, 0.2291, 0.9096], ["H", 0.6118, 0.8969, 0.8614], ["H", 0.8178, 0.5592, 0.8756], ["H", 0.9374, 0.4264, 0.9074]]}, "structure_after_r2scan": {"lattice_angstrom": [[11.46, 0.0, 0.0], [-5.73, 9.924, 0.0], [0.0, 0.0, 28.322]], "sites_fractional": [["Mo", 0.1222, 0.6145, 0.0518], ["Se", 0.7899, 0.2787, 0.9915], ["Se", 0.7898, 0.2823, 0.1098], ["Mo", 0.2876, 0.947, 0.0514], ["Se", 0.9586, 0.6156, 0.9921], ["Se", 0.9529, 0.6121, 0.1096], ["Mo", 0.1209, 0.1157, 0.0524], ["Se", 0.7875, 0.7832, 0.9918], ["Se", 0.7877, 0.7835, 0.1105], ["Mo", 0.2934, 0.449, 0.0546], ["Se", 0.9564, 0.1154, 0.9924], ["Se", 0.9531, 0.1146, 0.1103], ["Mo", 0.4542, 0.7821, 0.0521], ["Se", 0.1298, 0.4485, 0.9953], ["Se", 0.121, 0.4474, 0.1113], ["Mo", 0.4474, 0.2746, 0.0526], ["Se", 0.1186, 0.9471, 0.9934], ["Se", 0.1188, 0.9452, 0.11], ["Mo", 0.6199, 0.6214, 0.0516], ["Se", 0.2859, 0.2831, 0.9948], ["Se", 0.2867, 0.2784, 0.1131], ["Mo", 0.7884, 0.949, 0.0511], ["Se", 0.452, 0.616, 0.9931], ["Se", 0.4581, 0.6196, 0.1123], ["Mo", 0.6209, 0.1174, 0.0515], ["Se", 0.2879, 0.7805, 0.9927], ["Se", 0.287, 0.781, 0.1104], ["Mo", 0.7921, 0.4457, 0.0498], ["Se", 0.4519, 0.1133, 0.9925], ["Se", 0.4521, 0.1114, 0.1108], ["Mo", 0.9504, 0.778, 0.0513], ["Se", 0.6117, 0.4445, 0.9977], ["Se", 0.6223, 0.4485, 0.108], ["Mo", 0.9555, 0.2811, 0.0514], ["Se", 0.6201, 0.9494, 0.9929], ["Se", 0.6226, 0.9509, 0.1101], ["O", 0.4818, 0.1714, 0.434], ["O", 0.3065, 0.7071, 0.7717], ["O", 0.3078, 0.5929, 0.4526], ["Si", 0.4196, 0.2323, 0.2882], ["Si", 0.254, 0.8154, 0.3731], ["O", 0.401, 0.8558, 0.542], ["O", 0.1409, 0.7945, 0.5536], ["O", 0.5593, 0.1174, 0.5182], ["Sn", 0.9154, 0.7835, 0.4552], ["Si", 0.5579, 0.2389, 0.4899], ["Si", 0.0347, 0.3858, 0.6583], ["O", 0.6646, 0.7963, 0.6972], ["O", 0.0535, 0.9126, 0.4996], ["O", 0.2464, 0.7148, 0.6157], ["Si", 0.3562, 0.817, 0.7295], ["Si", 0.5049, 0.6094, 0.5714], ["O", 0.7432, 0.4758, 0.6211], ["O", 0.4512, 0.9704, 0.7483], ["O", 0.055, 0.9488, 0.5922], ["O", 0.9513, 0.3984, 0.2483], ["O", 0.2687, 0.2097, 0.2774], ["Si", 0.8113, 0.2103, 0.7964], ["O", 0.8671, 0.2932, 0.7474], ["O", 0.9235, 0.5678, 0.3104], ["Si", 0.6546, 0.5059, 0.2551], ["O", 0.0892, 0.4075, 0.6045], ["O", 0.7784, 0.513, 0.8863], ["Si", 0.225, 0.6135, 0.4091], ["O", 0.3231, 0.282, 0.4165], ["Si", 0.8443, 0.5763, 0.6622], ["O", 0.2844, 0.2539, 0.8189], ["O", 0.4428, 0.5571, 0.6962], ["O", 0.1134, 0.5341, 0.6827], ["O", 0.4968, 0.4278, 0.7652], ["Si", 0.1261, 0.1803, 0.3016], ["Si", 0.837, 0.6302, 0.3347], ["O", 0.5311, 0.3541, 0.8498], ["O", 0.3029, 0.7039, 0.3612], ["O", 0.2261, 0.1406, 0.901], ["O", 0.1559, 0.8455, 0.341], ["O", 0.1879, 0.5219, 0.8387], ["O", 0.9973, 0.1623, 0.2702], ["O", 0.4539, 0.2519, 0.345], ["Si", 0.9227, 0.5221, 0.2559], ["Si", 0.7909, 0.3241, 0.7055], ["Si", 0.2487, 0.7471, 0.5604], ["O", 0.0324, 0.9077, 0.4064], ["O", 0.5594, 0.4166, 0.9376], ["O", 0.815, 0.3959, 0.4013], ["Si", 0.5254, 0.9626, 0.51], ["O", 0.4991, 0.2557, 0.5989], ["O", 0.1067, 0.2775, 0.8719], ["O", 0.7373, 0.2794, 0.3138], ["O", 0.6546, 0.1764, 0.8009], ["O", 0.7331, 0.8, 0.8097], ["O", 0.6922, 0.5635, 0.3085], ["O", 0.8175, 0.4782, 0.7077], ["Si", 0.7141, 0.8432, 0.5161], ["O", 0.453, 0.1158, 0.2719], ["Si", 0.5081, 0.0467, 0.412], ["O", 0.0762, 0.291, 0.6862], ["Sn", 0.1639, 0.1796, 0.4615], ["O", 0.2272, 0.4417, 0.7602], ["Si", 0.1314, 0.9274, 0.5483], ["O", 0.0324, 0.0247, 0.8427], ["O", 0.7724, 0.4793, 0.2338], ["O", 0.2862, 0.0521, 0.5507], ["Si", 0.5948, 0.7167, 0.8384], ["O", 0.8357, 0.5966, 0.4745], ["O", 0.3877, 0.9642, 0.376], ["O", 0.8709, 0.3212, 0.6582], ["O", 0.6308, 0.2116, 0.711], ["O", 0.8112, 0.8689, 0.5606], ["Si", 0.2561, 0.5323, 0.5057], ["O", 0.913, 0.8885, 0.7348], ["Si", 0.7735, 0.2704, 0.3677], ["O", 0.7847, 0.845, 0.4668], ["O", 0.1488, 0.3698, 0.5033], ["Sn", 0.9028, 0.9814, 0.7908], ["Si", 0.7549, 0.4784, 0.4332], ["Si", 0.1464, 0.6783, 0.6611], ["O", 0.4613, 0.9535, 0.2092], ["O", 0.2221, 0.7946, 0.701], ["O", 0.8248, 0.6159, 0.3914], ["Si", 0.928, 0.9731, 0.5953], ["Si", 0.1573, 0.1726, 0.8554], ["Si", 0.5808, 0.4076, 0.6209], ["O", 0.4379, 0.7841, 0.6905], ["O", 0.9111, 0.7907, 0.3241], ["O", 0.4876, 0.9431, 0.4537], ["O", 0.1553, 0.3039, 0.3374], ["Si", 0.4385, 0.4192, 0.712], ["O", 0.0385, 0.2087, 0.421], ["Si", 0.5436, 0.1311, 0.7585], ["O", 0.5159, 0.6996, 0.6171], ["O", 0.569, 0.8152, 0.8736], ["Si", 0.1555, 0.2929, 0.7343], ["O", 0.6828, 0.0748, 0.2559], ["O", 0.0183, 0.4425, 0.9082], ["Si", 0.3746, 0.2108, 0.5623], ["O", 0.7013, 0.3583, 0.4778], ["O", 0.6567, 0.9481, 0.5168], ["Si", 0.8184, 0.8308, 0.6894], ["O", 0.611, 0.6098, 0.8734], ["O", 0.9085, 0.2525, 0.3554], ["O", 0.1905, 0.6155, 0.527], ["Si", 0.0481, 0.8986, 0.3502], ["O", 0.6578, 0.1278, 0.3913], ["O", 0.6209, 0.2184, 0.1992], ["O", 0.8775, 0.9457, 0.6487], ["O", 0.4498, 0.6191, 0.8113], ["O", 0.2874, 0.2902, 0.7125], ["Si", 0.6224, 0.4795, 0.8839], ["Sn", 0.1288, 0.2912, 0.568], ["Si", 0.4365, 0.3031, 0.8024], ["O", 0.1119, 0.464, 0.3937], ["O", 0.9663, 0.1213, 0.5767], ["Si", 0.0616, 0.3092, 0.3793], ["O", 0.4506, 0.2762, 0.5117], ["Sn", 0.8587, 0.2205, 0.2783], ["Si", 0.5167, 0.708, 0.6749], ["O", 0.6442, 0.6105, 0.2192], ["O", 0.5152, 0.366, 0.2579], ["O", 0.355, 0.5328, 0.5474], ["O", 0.5892, 0.6941, 0.5262], ["O", 0.0006, 0.6568, 0.6455], ["Si", 0.4596, 0.2948, 0.3994], ["O", 0.0876, 0.0439, 0.3303], ["O", 0.8046, 0.6897, 0.6724], ["O", 0.0538, 0.1717, 0.7669], ["Si", 0.5574, 0.0945, 0.237], ["O", 0.5442, 0.4999, 0.5878], ["O", 0.0391, 0.655, 0.229], ["O", 0.2809, 0.2678, 0.5816], ["O", 0.4412, 0.1798, 0.7767], ["O", 0.531, 0.3967, 0.6745], ["O", 0.5963, 0.4274, 0.4138], ["O", 0.9169, 0.3153, 0.8341], ["Si", 0.2956, 0.5719, 0.795], ["Si", 0.0609, 0.3881, 0.8614], ["O", 0.1766, 0.7262, 0.4217], ["O", 0.7906, 0.0623, 0.8007], ["H", 0.6773, 0.31, 0.2104], ["H", 0.0387, 0.652, 0.1951], ["H", 0.3664, 0.9149, 0.2148], ["H", 0.6227, 0.6743, 0.2328], ["H", 0.3215, 0.201, 0.9038], ["H", 0.6131, 0.9074, 0.8631], ["H", 0.8415, 0.5895, 0.8681], ["H", 0.9312, 0.435, 0.9038]]}, "definitions": "The barrier for holes is the channel's valence edge less the insulator's, and that for electrons is the insulator's conduction edge less the channel's. By our own rule, the glass's valence edge passes over one filled level for every 20 anions, which in oxides usually puts it 0.2 to 0.7 eV under the highest, and with nitrogen can put it further. Its conduction edge passes over up to as many empty levels that are spread over fewer than ten atoms.", "notes_on_the_results": {"why_null": "Most of this design's stacks have no gap, so charge can cross their interfaces and pin the line-up. The mean barriers are left null, as are those of each stack with no gap."}, "run_times": ["r²SCAN and HSE06 on the channel in our DFT code, 2 runs (3 to 12 atoms): 10 to 58 s each on 16 vCPUs (AMD EPYC).", "melt, quench and vibrations of the glass with PET-MAD, 6 runs (117 atoms): 1,488 to 1,783 s each on 4 vCPUs (Intel Xeon).", "r²SCAN relaxation of the glass in our DFT code, 6 runs (117 atoms): 205 to 580 s each on 16 vCPUs (AMD EPYC, Intel Xeon).", "levels of the glass in our DFT code, once with HSE06 and twice with dielectric-dependent PBE0, 6 runs (117 atoms): 222 to 464 s each on 16 vCPUs (AMD EPYC).", "melt and quench of the film with PET-MAD, 16 runs (150 atoms): 1,483 to 2,950 s each on 4 vCPUs (AMD EPYC, Intel Xeon).", "relaxation of the sheet on the film with PET-MAD and D3, 16 runs (186 atoms): 388 to 868 s each on 4 vCPUs (AMD EPYC, Intel Xeon).", "r²SCAN+rVV10 relaxation of the stack in our DFT code, 16 runs (186 atoms): 90 to 1,015 s each on 16 vCPUs (AMD EPYC, Intel Xeon)."]}